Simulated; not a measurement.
{"material": "amorphous B₆₀N₃₂Si₈ at 2.116 g/cm³", "nominal_atomic_percent": {"B": 60.0, "N": 32.0, "Si": 8.0}, "how_its_cells_were_made": "Learned potentials (NEPs) cooled 6 melts of about 100 atoms (starting temperature 3300 to 3600 K) at 7.1 to 120 K/ps, at the stated density. Of several coolings of each, the amorphous one of lowest energy was annealed by the learned potential PET-MAD. The amorphous ones were 3 from NEP89 and 1 from the NEP fitted to PBEsol. VASP, in r²SCAN+rVV10 without spin, then relaxed each glass's atoms at 0 K. Springs hindered gas molecules from forming while it was hot. The density is an input. So fast a quench leaves far more dangling bonds than a real film has, and the composition may really crystallise or unmix.", "cell": "Number 4 of 4. One cell's values scatter about the glass's.", "atoms_in_the_cell": {"B": 60, "N": 32, "Si": 8}, "structure": {"method": "A learned potential's quench, last relaxed in r²SCAN+rVV10 by our DFT code.", "cubic_cell_side_angstrom": 10.122, "positions_angstrom": {"B": [[8.15, 8.85, 8.14], [9.29, 8.66, 6.62], [0.21, 0.39, 9.81], [5.34, 3.0, 10.0], [6.83, 6.14, 0.87], [3.6, 0.99, 3.41], [3.2, 4.92, 0.19], [3.26, 7.3, 9.28], [7.44, 6.38, 5.57], [9.95, 2.12, 9.98], [7.65, 7.12, 9.89], [5.4, 2.79, 6.23], [6.28, 0.42, 6.8], [2.4, 3.08, 4.07], [1.98, 4.77, 2.39], [7.64, 0.39, 8.09], [1.27, 1.16, 7.66], [9.35, 4.62, 6.67], [5.51, 5.66, 8.6], [9.98, 2.95, 8.46], [6.91, 2.59, 9.19], [4.37, 4.32, 9.19], [1.07, 8.9, 8.01], [8.93, 9.33, 0.43], [8.84, 0.17, 5.89], [3.55, 2.95, 1.81], [7.12, 10.05, 5.29], [2.49, 8.78, 8.89], [4.72, 8.96, 2.72], [9.8, 8.25, 1.42], [6.61, 7.47, 1.91], [10.04, 6.11, 2.62], [5.23, 6.48, 7.1], [2.97, 9.58, 7.43], [5.68, 4.9, 0.05], [5.59, 8.98, 0.29], [6.8, 8.46, 6.5], [7.96, 7.43, 3.0], [8.16, 8.62, 5.38], [4.83, 7.29, 8.6], [7.14, 3.82, 0.2], [8.65, 0.94, 0.08], [9.33, 6.29, 4.86], [6.45, 9.22, 7.98], [4.88, 0.92, 1.32], [9.17, 10.09, 7.52], [6.53, 1.52, 4.42], [3.91, 9.25, 5.12], [2.72, 1.24, 5.71], [5.55, 2.58, 8.22], [0.8, 5.02, 4.65], [1.25, 7.08, 6.19], [1.18, 3.12, 6.28], [7.35, 0.53, 3.52], [7.83, 4.11, 8.69], [7.15, 5.48, 9.41], [1.37, 9.09, 10.12], [1.63, 6.74, 0.94], [3.68, 7.49, 7.12], [3.67, 5.93, 6.11]], "N": [[0.4, 4.23, 5.9], [9.57, 5.18, 3.69], [0.88, 2.51, 7.55], [0.36, 0.12, 8.24], [7.71, 1.37, 9.14], [1.86, 4.36, 3.75], [4.53, 8.39, 4.07], [6.22, 7.08, 6.11], [5.43, 8.23, 1.63], [5.46, 1.65, 7.11], [1.02, 8.05, 0.92], [2.43, 0.7, 7.0], [5.94, 0.24, 0.61], [9.24, 7.27, 2.3], [8.15, 7.3, 4.48], [4.6, 2.31, 1.0], [2.15, 2.51, 5.37], [8.36, 8.26, 9.52], [5.95, 2.73, 4.9], [3.45, 0.46, 4.75], [2.54, 6.63, 6.66], [9.04, 3.94, 7.94], [5.6, 8.53, 9.04], [2.7, 6.31, 0.06], [3.76, 8.83, 6.49], [2.91, 4.2, 1.43], [3.18, 2.33, 3.08], [0.52, 8.11, 6.94], [8.57, 5.68, 6.06], [1.12, 5.84, 1.92], [0.67, 6.52, 5.02], [4.24, 0.18, 2.41]], "Si": [[8.62, 2.8, 1.27], [4.57, 4.44, 7.15], [6.55, 4.31, 4.25], [8.98, 1.39, 4.33], [7.4, 0.38, 1.58], [4.93, 6.79, 4.7], [6.28, 4.67, 1.97], [8.74, 3.62, 3.51]]}}, "density": {"method": "It's an input.", "g_per_cm3": 2.12}, "pressure": {"method": "The static pressure at that density, in r²SCAN+rVV10 by our DFT code.", "known_error": "It was within 1.5 GPa of VASP's in 19 films. It depends on the quench, and isn't a prediction of a deposited film's stress.", "gpa": -2.2}, "thermal_conductivity": {"method": "Calculated by the harmonic theory of Allen and Feldman, in r²SCAN+rVV10 without spin, by our plane-wave PAW DFT code. That relaxed the cell's atoms again at its volume, to 0.003 eV/Å, and found its force constants by perturbation theory, at 500 eV and the k-point (¼, ¼, ¼). They were interpolated to 4×4×4 wavevectors. The long-ranged forces of the Born charges are left out in this cell, where the filled and empty levels at that k-point, which may be a defect's, lie within 0.5 eV, and the levels there are smeared by 0.05 eV. A mode's diffusivity sums its couplings to the others by the heat flux, and we gave that sum's delta function a Gaussian's standard deviation of 2.1 meV, which is four spacings of the lower half of the modes. The modes have Bose–Einstein statistics, and the structure is frozen at every temperature. Anharmonicity, the long free paths of sound waves, any electrons' heat and a film's interfaces are left out.", "known_error": "It failed its check, and can read far too low. For 17 films of silicon nitride, silicon and carbon at room temperature, it gave a median 0.7 of the measured value, and 0.4 to 1.0 for eight in ten. It told them apart no better than one constant does. Hydrogenated silicon came out at a third of the measured value, and a bulk diamond-like carbon at under a tenth. Three carbon films read 0.8 to 1.5 at room temperature, and 0.4 to 0.9 at 100 K.", "at_300_k_w_per_m_k": 1.32, "along_x_y_and_z_at_300_k_w_per_m_k": [1.09, 1.49, 1.37], "by_temperature_w_per_m_k": {"100 K": 0.429, "150 K": 0.705, "200 K": 0.952, "250 K": 1.16, "300 K": 1.32, "400 K": 1.54, "500 K": 1.68, "600 K": 1.77}}, "notes_on_the_results": {"remarks": ["2 of the 6 melts ended with crystallites or stacked layers, and are left out."]}, "run_times": ["r²SCAN+rVV10 relaxation, perturbation theory and Allen–Feldman sums in our DFT code (100 atoms): 430 s on 16 vCPUs (AMD EPYC)."]}